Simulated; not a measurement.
{"formula": "Y2VZnN", "space_group": "P4/mmm", "property": "electric field gradients and quadrupole couplings", "method": {"name": "r²SCAN", "program": "dft", "known_error": "In our tests on 74 crystals, none a known magnet or with a U, 83 quadrupole couplings lay typically 10% from the measured ones, but small ones can be far off, and in four salts with nearly degenerate d orbitals Fe's Mössbauer splittings were mostly 1.6 to 3 times too large."}, "notes": ["The gradients are for atoms at rest. Vzz is the tensor's principal value of largest size. A coupling is the size of eQVzz/h, for the isotope's tabulated quadrupole moment Q (Stone, IAEA, INDC(NDS)-0833, 2021).", "The gradients are those of the magnetic state, whose order, uneven filling of the orbitals or slight distortion can give a site a gradient or an asymmetry that the structure's symmetry forbids. Where it makes a site's atoms differ, the largest is given. An NQR line leaves out the hyperfine field of that order, which would split it.", "The remaining notes are on the crystal's structure and ground state.", "r²SCAN can give a metal moments that are too large, or that the real one lacks, and can choose the wrong order."], "caution": "Some of these results are doubtful; see the notes after them.", "values": {"sites": {"Y": {"Vzz_1e21_V_per_m2": -7.86, "asymmetry": 0.73}, "V": {"Vzz_1e21_V_per_m2": -13.7, "asymmetry": 0.0, "Vzz_axis": "along c (towards a neighbouring N)", "isotope": "51V", "quadrupole_coupling_size_MHz": 17.2, "highest_NQR_line_MHz": 3.68}, "Zn": {"Vzz_1e21_V_per_m2": -0.02}, "N": {"Vzz_1e21_V_per_m2": -3.41, "asymmetry": 0.0, "isotope": "14N", "quadrupole_coupling_size_MHz": 1.69, "highest_NQR_line_MHz": 1.26}}}, "structure": {"cell": {"a": 4.91, "c": 3.871}, "sites": [["Y", "2e", 0, 0.5, 0.5], ["V", "1a", 0, 0, 0], ["Zn", "1c", 0.5, 0.5, 0], ["N", "1b", 0, 0, 0.5]], "relaxed_in": "r²SCAN", "starting_structure": "a calculated one from the Alexandria database"}, "ground_state": {"method": "r²SCAN", "program": "dft", "energy_above_hull_meV_per_atom": 60, "magnetic_order": "ferromagnetic"}, "notes_on_the_results": {"notes": ["By Löwdin's projections, V's d orbitals hold 3.76 electrons, and dxy + dx²−y² − (dxz + dyz)/2 − dz² is +0.22, with z along the axis of Vzz. These counts move charge from anions to cations, so they compare only between sites with like neighbours, and to about 0.03 electron. A positive imbalance makes Vzz more positive, but uneven p orbitals, which aren't counted, often outweigh it.", "At Y, Zn and N, a coarser mesh of k-points may change the gradient by up to a quarter, or by 0.04 × 10²¹ V/m² where it is small.", "At Zn the asymmetry comes out as 0.00, and 67Zn's coupling and highest NQR line as 0.053 and 0.016 MHz. Only Vzz is given as a value, and it shows only that the gradient is near zero, since in a metal so small a one may be mostly the k-mesh's noise."]}, "run_times": {"this_property": ["r²SCAN single point with electric field gradients (5 atoms, 4,032 k-points, spin-polarised): 22 s on 16 vCPUs (Intel Xeon).", "r²SCAN single point with electric field gradients (5 atoms, 1,944 k-points, spin-polarised): 63 s on 4 vCPUs (Intel Xeon).", "r²SCAN single point (5 atoms, 882 k-points, spin-polarised): 47 s on 4 vCPUs (Intel Xeon).", "Together these used 13 vCPU-minutes."]}}